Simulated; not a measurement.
{"formula": "Sc4SiN2S", "space_group": "P-6m2", "property": "Bader charges", "method": {"name": "r²SCAN, with Bader's analysis of the density", "program": "our DFT code", "known_error": "In our tests on over 100 crystals, our DFT code's and VASP's mean charges of an element differed by 0.01 e in the median, and by about 0.3 e at most, in perchlorates, where our DFT code's match a calculation with all the electrons."}, "notes": ["Sites are numbered by element in the order of the structure's list, and are given only where an element's atoms differ by 0.05 e or more.", "A Bader charge is not an oxidation state: in a salt it's usually smaller, and in an alloy it also counts how the atoms share the space.", "Our own script averages the atoms' charges, and gives any maximum of the density on a bond between two like atoms of a non-metal or metalloid to those atoms.", "Electrons between the atoms, as in an electride, count as an atom's unless the density has a maximum there."], "structure": {"cell": {"a": 3.297, "c": 12.521}, "sites": [["Sc", "2g", 0, 0, 0.3589], ["Sc", "2h", "1/3", "2/3", 0.1658], ["Si", "1a", 0, 0, 0], ["N", "2i", "2/3", "1/3", 0.2651], ["S", "1d", "1/3", "2/3", 0.5]], "relaxed_in": "r²SCAN", "starting_structure": "a calculated one from the Open Quantum Materials Database"}, "values": {"mean_charges_e": {"Sc": 1.68, "Si": -1.35, "N": -1.98, "S": -1.41}, "charges_of_unlike_sites_e": {"Sc1": 1.74, "Sc2": 1.63}, "mean_basin_volumes_Å3": {"Sc": 9.9, "Si": 26.4, "N": 15.0, "S": 21.7}}, "ground_state": {"method": "r²SCAN", "program": "our DFT code", "energy_above_hull_meV_per_atom": 117, "magnetic_order": "none"}, "run_times": {"this_property": ["Our DFT code, r²SCAN single point with Bader charges (8 atoms, 900 k-points): 30 s on 4 vCPUs (Intel Xeon)."]}}